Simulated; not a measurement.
{"material": "SrHfO₃/KNbO₃ on KNbO₃(001)", "family": "junctions of perovskite oxides", "design": {"substrate": "KNbO3", "face": "001", "first": "SrHfO3", "second": "KNbO3"}, "junction": "SrHfO₃/KNbO₃ on KNbO₃(001)", "structure": "perovskite", "substrate": "KNbO₃", "face": "(001)", "method": {"program": "dft", "version": "0.2.0 for most permittivities and relaxations of superlattices", "settings": "PAW at 520 eV. Each layer is relaxed in r²SCAN as a strained bulk crystal. Its band edges are those of a dielectric-dependent hybrid, which is PBE0 with its share of exact exchange set once to the inverse of the layer's electronic permittivity in r²SCAN. r²SCAN adds the shifts from a finer k-mesh and from spin–orbit coupling. The potentials at the atoms of an r²SCAN superlattice line up the two layers, whose middles are held while the interfaces relax, and the barriers are the mean of its two interfaces'."}, "check_against_measurements": {"summary": "The barrier for holes was compared with five measured junctions (Schafranek et al., 2011; Treske et al., 2015; Baniecki et al., 2017; Kim et al., 2019; Hoffmann et al., 2026), which are too few for a verdict. Two of the five are photoemission values that their authors think 0.3 and 0.4 eV too small, and two more junctions were left out since laboratories disagree. Its mean error was 0.58 eV in a value, more than the measured values' mean size of 0.34 eV, and 0.43 eV in a change between two junctions, which beats predicting no change (0.73 eV) only through one of the five. Two barriers calculated as 1.1 eV were measured as 0.16 and 0.30 eV, and one calculated as −0.54 eV as 0.15 eV. HSE06, which hadn't been chosen beforehand, did better on the same five, with 0.37 eV in a value and 0.16 eV in a change. The barrier for electrons did worse than predicting no change, with a mean error of 1.2 eV on six junctions, whose values were derived from valence offsets and gaps, or from tunnelling fits that their authors call underestimates (Kim et al., 2017 and 2019; Cho et al., 2021). Alloys and the gaps are unchecked.", "properties": {"barrier for holes": {"bar": "missed, with too few cases, an error in a change of 0.43 eV, against a bar of 0.35 and 0.73 for predicting no change, and an error in a value of 0.58 eV, against a bar of 0.17", "least_change_taken_as_resolved": "0.75 eV"}}, "failed": {"barrier for electrons": "an error in a change of 0.83 eV, against a bar of 0.13 and 0.27 for predicting no change"}}, "warnings": "An alloy is one small ordered cell, the interfaces are undoped, and the atoms don't vibrate. Whether a layer could be grown, or would relax its strain, separate or take another structure, is untested. Each bulk layer keeps a centre of inversion, so a ferroelectric is calculated unpolarised. The superlattice's free planes can polarise. In five junctions with a titanate, barring their moves in the plane changed the r²SCAN line-up by up to 0.05 eV. Relaxed in the DFT code's r²SCAN, eleven alloys' lattice constants lay from 0.1% below to 0.8% above the interpolated ones, so an alloy's strains can be out by that much. Two B cations in equal amounts are in rock-salt order, whose gap may be far from a random alloy's. The layers share an AO plane at one interface and a BO₂ plane at the other, and the barriers are the mean of the two. Those planes leave no charge even where the cations' valences differ, so any electron gas is left out.", "definitions": "The barrier for electrons is the second layer's conduction edge less the first's, and that for holes is the first's valence edge less the second's. Of the four methods, the last is the result, and the only one that the check against measurements speaks of. The substrate only sets the lattice in the plane. Strain is positive under tension, against a lattice that in an alloy is interpolated linearly between calculated ones.", "barriers_from_the_first_layer_into_the_second_eV": {"r²SCAN": {"electrons": -2.778, "holes": 0.038}, "HSE06": {"electrons": -2.917, "holes": -0.02}, "dielectric-dependent hybrid": {"electrons": -3.099, "holes": -0.423}, "that hybrid with spin–orbit coupling": {"electrons": -3.054, "holes": -0.375}}, "calculated_alignment": "straddling (type I)", "layers": [{"material": "SrHfO₃", "is_an_ordered_model_of_an_alloy": false, "strains_along_the_cell_vectors_in_the_plane_percent": [-2.21, -2.21], "principal_strains_in_the_plane_percent": [-2.21, -2.21], "strain_along_the_growth_percent": 2.28, "mean_bonds_A": {"Hf–O": 2.067}, "mean_B_O_B_angles_degrees": {"in the plane": 153.2, "across the plane": 175.6}, "electronic_permittivity_r2scan": 4.1, "share_of_exact_exchange": 0.244, "orbitals_of_the_edges_r2scan": {"valence": {"O 2p": 0.98, "Hf 5p": 0.008, "Hf 4f": 0.01}, "conduction": {"O 2p": 0.033, "Hf 5d": 0.961}}, "gap_eV": {"r²SCAN": 4.688, "HSE06": 5.766, "dielectric-dependent hybrid": 6.456, "that hybrid with spin–orbit coupling": 6.318}, "structure_before_relaxing_A": {"symbols": ["O", "O", "O", "O", "O", "O", "O", "O", "O", "O", "O", "O", "Hf", "Hf", "Hf", "Hf", "Sr", "Sr", "Sr", "Sr"], "cell": [[5.652, 0.0, 0.0], [0.0, 5.652, 0.0], [0.0, 0.0, 8.284571]], "positions": [[1.2717, 1.5543, -0.207118], [4.0977, 1.2717, 0.207118], [1.5543, 4.3803, -0.207118], [4.3803, 4.0977, 0.207118], [0.282595, 0.0, 2.071143], [2.543405, 2.826, 2.071143], [1.5543, 1.2717, 4.349404], [4.3803, 1.5543, 3.935167], [1.2717, 4.0977, 4.349404], [4.0977, 4.3803, 3.935167], [-0.282595, 0.0, 6.213429], [3.108595, 2.826, 6.213429], [0.0, 0.0, 0.0], [2.826, 2.826, 0.0], [0.0, 0.0, 4.142286], [2.826, 2.826, 4.142286], [2.826, 0.0, 2.071143], [0.0, 2.826, 2.071143], [2.826, 0.0, 6.213429], [0.0, 2.826, 6.213429]]}, "structure_after_relaxing_A": {"symbols": ["O", "O", "O", "O", "O", "O", "O", "O", "O", "O", "O", "O", "Hf", "Hf", "Hf", "Hf", "Sr", "Sr", "Sr", "Sr"], "cell": [[5.652, 0.0, 0.0], [0.0, 5.652, 0.0], [0.0, -0.012774, 8.3606]], "positions": [[1.078001, 1.73524, 8.310459], [3.904001, 1.077986, 0.050141], [1.747999, 4.56124, 8.310459], [4.573999, 3.903986, 0.050141], [0.08092, -0.003193, 2.09015], [2.74508, 2.822807, 2.09015], [1.747999, 1.071599, 4.230442], [4.573999, 1.741627, 4.130159], [1.078001, 3.897599, 4.230442], [3.904001, 4.567627, 4.130159], [5.57108, -0.00958, 6.27045], [2.90692, 2.81642, 6.27045], [0.0, 0.0, -0.0], [2.826, 2.826, 0.0], [0.0, -0.006387, 4.1803], [2.826, 2.819613, 4.1803], [2.808159, -0.003193, 2.09015], [0.017841, 2.822807, 2.09015], [2.843841, -0.00958, 6.27045], [-0.017841, 2.81642, 6.27045]]}}, {"material": "KNbO₃", "is_an_ordered_model_of_an_alloy": false, "strains_along_the_cell_vectors_in_the_plane_percent": [0.0, 0.0], "principal_strains_in_the_plane_percent": [0.0, 0.0], "strain_along_the_growth_percent": 0.0, "mean_bonds_A": {"Nb–O": 1.998}, "mean_B_O_B_angles_degrees": {"in the plane": 180.0, "across the plane": 180.0}, "electronic_permittivity_r2scan": 5.73, "share_of_exact_exchange": 0.174, "orbitals_of_the_edges_r2scan": {"valence": {"O 2p": 1.0}, "conduction": {"Nb 4d": 1.0}}, "gap_eV": {"r²SCAN": 1.947, "HSE06": 2.828, "dielectric-dependent hybrid": 2.934, "that hybrid with spin–orbit coupling": 2.889}, "structure_before_relaxing_A": {"symbols": ["O", "O", "O", "O", "O", "O", "O", "O", "O", "O", "O", "O", "Nb", "Nb", "Nb", "Nb", "K", "K", "K", "K"], "cell": [[5.652, 0.0, 0.0], [0.0, 5.652, 0.0], [0.0, 0.0, 7.992]], "positions": [[1.2717, 1.5543, -0.199828], [4.0977, 1.2717, 0.199828], [1.5543, 4.3803, -0.199828], [4.3803, 4.0977, 0.199828], [0.28256, 0.0, 1.998], [2.54344, 2.826, 1.998], [1.2717, 1.5543, 4.195828], [4.0977, 1.2717, 3.796172], [1.5543, 4.3803, 4.195828], [4.3803, 4.0977, 3.796172], [-0.28256, 0.0, 5.994], [3.10856, 2.826, 5.994], [0.0, 0.0, 0.0], [2.826, 2.826, 0.0], [0.0, 0.0, 3.996], [2.826, 2.826, 3.996], [2.826, 0.0, 1.998], [0.0, 2.826, 1.998], [2.826, 0.0, 5.994], [0.0, 2.826, 5.994]]}, "structure_after_relaxing_A": {"symbols": ["O", "O", "O", "O", "O", "O", "O", "O", "O", "O", "O", "O", "Nb", "Nb", "Nb", "Nb", "K", "K", "K", "K"], "cell": [[5.652, 0.0, 0.0], [0.0, 5.652, 0.0], [0.0, 0.0, 7.992261]], "positions": [[1.413109, 1.412932, 7.992041], [4.239109, 1.413068, 0.00022], [1.412891, 4.238932, 7.992041], [4.238891, 4.239068, 0.00022], [-0.000508, -0.000347, 1.998065], [2.826508, 2.825653, 1.998065], [1.413109, 1.412932, 3.99635], [4.239109, 1.413068, 3.99591], [1.412891, 4.238932, 3.99635], [4.238891, 4.239068, 3.99591], [5.652508, 0.000347, 5.994196], [2.825492, 2.826347, 5.994196], [0.0, -0.0, 0.0], [2.826, 2.826, 0.0], [0.0, -0.0, 3.99613], [2.826, 2.826, 3.99613], [2.825328, -0.000307, 1.998065], [0.000672, 2.825693, 1.998065], [2.826672, 0.000307, 5.994196], [-0.000672, 2.826307, 5.994196]]}}], "superlattice": {"thicknesses_A": {"KNbO₃": 22.0, "SrHfO₃": 27.2}, "atoms_held": [1, 3, 6, 8, 11, 14, 17, 20, 23, 26, 29, 31, 34, 36, 39, 42, 45, 48, 51, 53, 56, 59, 63, 66, 70, 73, 76, 79, 82, 85, 89, 92, 95, 98, 102, 105, 108, 111, 115, 118], "structure_before_relaxing_A": {"symbols": ["O", "O", "O", "O", "O", "O", "O", "O", "O", "O", "O", "O", "O", "O", "O", "O", "O", "O", "O", "O", "O", "O", "O", "O", "O", "O", "O", "O", "O", "O", "O", "O", "O", "Nb", "Nb", "Nb", "Nb", "Nb", "Nb", "Nb", "Nb", "Nb", "Nb", "Nb", "K", "K", "K", "K", "K", "K", "K", "K", "K", "K", "K", "O", "O", "O", "O", "O", "O", "O", "O", "O", "O", "O", "O", "O", "O", "O", "O", "O", "O", "O", "O", "O", "O", "O", "O", "O", "O", "O", "O", "O", "O", "O", "O", "O", "O", "O", "O", "O", "O", "O", "Hf", "Hf", "Hf", "Hf", "Hf", "Hf", "Hf", "Hf", "Hf", "Hf", "Hf", "Hf", "Hf", "Sr", "Sr", "Sr", "Sr", "Sr", "Sr", "Sr", "Sr", "Sr", "Sr", "Sr", "Sr", "Sr"], "cell": [[5.652, 0.0, 0.0], [0.0, 5.652, 0.0], [0.0, -0.041516, 49.150668]], "positions": [[1.413109, 1.371417, 49.150448], [1.413109, 1.412932, 7.992041], [1.413109, 1.412932, 15.984302], [4.239109, 1.413068, 7.992481], [4.239109, 1.413068, 15.984742], [1.412891, 4.197416, 49.150448], [1.412891, 4.238932, 7.992041], [1.412891, 4.238932, 15.984302], [4.238891, 4.239068, 7.992481], [4.238891, 4.239068, 15.984742], [5.651492, -0.000347, 1.998065], [5.651492, -0.000347, 9.990326], [5.651492, -0.000347, 17.982587], [2.826508, 2.825653, 1.998065], [2.826508, 2.825653, 9.990326], [2.826508, 2.825653, 17.982587], [1.413109, 1.412932, 3.99635], [1.413109, 1.412932, 11.988611], [1.413109, 1.412932, 19.980872], [4.239109, 1.413068, 3.99591], [4.239109, 1.413068, 11.988171], [4.239109, 1.413068, 19.980432], [1.412891, 4.238932, 3.99635], [1.412891, 4.238932, 11.988611], [1.412891, 4.238932, 19.980872], [4.238891, 4.239068, 3.99591], [4.238891, 4.239068, 11.988171], [4.238891, 4.239068, 19.980432], [0.000508, 0.000347, 5.994196], [0.000508, 0.000347, 13.986457], [2.825492, 2.826347, 5.994196], [2.825492, 2.826347, 13.986457], [2.825492, 2.826347, 21.978718], [-0.0, -0.0, 0.0], [-0.0, -0.0, 7.992261], [-0.0, -0.0, 15.984522], [2.826, 2.826, 7.992261], [2.826, 2.826, 15.984522], [-0.0, -0.0, 3.99613], [-0.0, -0.0, 11.988391], [-0.0, -0.0, 19.980652], [2.826, 2.826, 3.99613], [2.826, 2.826, 11.988391], [2.826, 2.826, 19.980652], [2.825328, -0.000307, 1.998065], [2.825328, -0.000307, 9.990326], [2.825328, -0.000307, 17.982587], [0.000672, 2.825693, 1.998065], [0.000672, 2.825693, 9.990326], [0.000672, 2.825693, 17.982587], [2.826672, 0.000307, 5.994196], [2.826672, 0.000307, 13.986457], [5.651328, 2.826307, 5.994196], [5.651328, 2.826307, 13.986457], [5.651328, 2.826307, 21.978718], [1.078001, 1.74482, 24.018727], [1.078001, 1.732046, 32.379327], [1.078001, 1.719272, 40.739927], [3.904001, 1.074792, 24.119009], [3.904001, 1.062018, 32.479609], [3.904001, 1.049244, 40.840209], [3.904001, 1.077986, 0.050141], [1.747999, 4.57082, 24.018727], [1.747999, 4.558046, 32.379327], [1.747999, 4.545272, 40.739927], [4.573999, 3.900792, 24.119009], [4.573999, 3.888018, 32.479609], [4.573999, 3.875244, 40.840209], [4.573999, 3.903986, 0.050141], [0.08092, -0.006387, 26.159018], [0.08092, -0.019161, 34.519618], [0.08092, -0.031935, 42.880218], [2.74508, 2.819613, 26.159018], [2.74508, 2.806839, 34.519618], [2.74508, 2.794065, 42.880218], [1.747999, 1.068405, 28.29931], [1.747999, 1.055631, 36.65991], [1.747999, 1.042857, 45.02051], [4.573999, 1.738433, 28.199027], [4.573999, 1.725659, 36.559627], [4.573999, 1.712885, 44.920227], [1.078001, 3.894405, 28.29931], [1.078001, 3.881631, 36.65991], [1.078001, 3.868857, 45.02051], [3.904001, 4.564433, 28.199027], [3.904001, 4.551659, 36.559627], [3.904001, 4.538885, 44.920227], [5.57108, 0.0, 21.978718], [5.57108, -0.012774, 30.339318], [5.57108, -0.025548, 38.699918], [5.57108, -0.038322, 47.060518], [2.90692, 2.813226, 30.339318], [2.90692, 2.800452, 38.699918], [2.90692, 2.787678, 47.060518], [-0.0, -0.003194, 24.068868], [-0.0, -0.015968, 32.429468], [-0.0, -0.028742, 40.790068], [2.826, 2.822806, 24.068868], [2.826, 2.810032, 32.429468], [2.826, 2.797258, 40.790068], [2.826, 2.826, -0.0], [-0.0, -0.009581, 28.249168], [-0.0, -0.022355, 36.609768], [-0.0, -0.035129, 44.970368], [2.826, 2.816419, 28.249168], [2.826, 2.803645, 36.609768], [2.826, 2.790871, 44.970368], [2.808159, -0.006387, 26.159018], [2.808159, -0.019161, 34.519618], [2.808159, -0.031935, 42.880218], [0.017841, 2.819613, 26.159018], [0.017841, 2.806839, 34.519618], [0.017841, 2.794065, 42.880218], [2.843841, 0.0, 21.978718], [2.843841, -0.012774, 30.339318], [2.843841, -0.025548, 38.699918], [2.843841, -0.038322, 47.060518], [5.634159, 2.813226, 30.339318], [5.634159, 2.800452, 38.699918], [5.634159, 2.787678, 47.060518]]}, "structure_after_relaxing_A": {"symbols": ["O", "O", "O", "O", "O", "O", "O", "O", "O", "O", "O", "O", "O", "O", "O", "O", "O", "O", "O", "O", "O", "O", "O", "O", "O", "O", "O", "O", "O", "O", "O", "O", "O", "Nb", "Nb", "Nb", "Nb", "Nb", "Nb", "Nb", "Nb", "Nb", "Nb", "Nb", "K", "K", "K", "K", "K", "K", "K", "K", "K", "K", "K", "O", "O", "O", "O", "O", "O", "O", "O", "O", "O", "O", "O", "O", "O", "O", "O", "O", "O", "O", "O", "O", "O", "O", "O", "O", "O", "O", "O", "O", "O", "O", "O", "O", "O", "O", "O", "O", "O", "O", "Hf", "Hf", "Hf", "Hf", "Hf", "Hf", "Hf", "Hf", "Hf", "Hf", "Hf", "Hf", "Hf", "Sr", "Sr", "Sr", "Sr", "Sr", "Sr", "Sr", "Sr", "Sr", "Sr", "Sr", "Sr", "Sr"], "cell": [[5.652, 0.0, 0.0], [0.0, 5.652, 0.0], [0.0, -0.041516, 49.150668]], "positions": [[1.245117, 1.47472, 48.977899], [1.413109, 1.412932, 7.992041], [1.45057, 1.41235, 15.986787], [4.239109, 1.413068, 7.992481], [4.278262, 1.413622, 15.989392], [1.51229, 4.365163, 48.963926], [1.412891, 4.238932, 7.992041], [1.451673, 4.240065, 15.983231], [4.238891, 4.239068, 7.992481], [4.278598, 4.23681, 15.987037], [5.672882, -0.002407, 1.956795], [5.651492, -0.000347, 9.990326], [5.661902, -0.006972, 17.983577], [2.839811, 2.832781, 2.041527], [2.826508, 2.825653, 9.990326], [2.825695, 2.829206, 17.98204], [1.443853, 1.40638, 3.999612], [1.413109, 1.412932, 11.988611], [1.425934, 1.376913, 20.015905], [4.2805, 1.409611, 3.990842], [4.239109, 1.413068, 11.988171], [4.212564, 1.40621, 19.978254], [1.437478, 4.240811, 4.002736], [1.412891, 4.238932, 11.988611], [1.389957, 4.23519, 20.018897], [4.275012, 4.248643, 3.993374], [4.238891, 4.239068, 11.988171], [4.171621, 4.282173, 20.008415], [0.008591, 0.000736, 5.989962], [0.000508, 0.000347, 13.986457], [2.844877, 2.826142, 6.006556], [2.825492, 2.826347, 13.986457], [2.837327, 2.794653, 21.937411], [-0.008842, 0.001176, -0.013373], [0.0, 0.0, 7.992261], [-0.11281, -0.001092, 15.985211], [2.826, 2.826, 7.992261], [2.712164, 2.82579, 15.985125], [-0.119607, 0.000538, 4.012116], [0.0, 0.0, 11.988391], [0.101339, 0.000287, 19.994127], [2.698089, 2.827014, 3.981009], [2.826, 2.826, 11.988391], [2.929682, 2.827312, 19.993411], [2.79472, 0.001805, 1.998627], [2.825328, -0.000307, 9.990326], [2.823237, 6.8e-05, 17.965585], [-0.036163, 2.823712, 1.997328], [0.000672, 2.825693, 9.990326], [-0.000219, 2.825234, 17.982484], [2.798608, 3.6e-05, 6.006991], [2.826672, 0.000307, 13.986457], [5.623475, 2.826686, 6.006922], [5.651328, 2.826307, 13.986457], [5.688761, 2.834246, 22.031967], [1.14476, 1.688253, 24.174804], [1.078001, 1.732046, 32.379327], [1.079698, 1.717418, 40.744634], [3.936572, 1.10265, 24.072038], [3.904001, 1.062018, 32.479609], [3.904332, 1.048472, 40.838306], [4.130954, 1.241809, -0.133202], [1.745656, 4.563898, 23.973548], [1.747999, 4.558046, 32.379327], [1.747988, 4.544772, 40.74074], [4.515117, 3.970215, 24.192298], [4.573999, 3.888018, 32.479609], [4.57613, 3.873522, 40.834002], [4.409851, 4.134988, -0.14807], [0.06866, -0.041712, 26.166309], [0.08092, -0.019161, 34.519618], [0.067295, -0.036597, 42.880937], [2.771631, 2.85125, 26.166577], [2.74508, 2.806839, 34.519618], [2.757617, 2.804155, 42.875198], [1.749329, 1.073131, 28.28052], [1.747999, 1.055631, 36.65991], [1.754601, 1.035391, 44.997285], [4.576073, 1.739536, 28.198564], [4.573999, 1.725659, 36.559627], [4.577965, 1.714131, 44.926383], [1.080251, 3.895595, 28.31446], [1.078001, 3.881631, 36.65991], [1.07238, 3.863041, 45.010177], [3.902631, 4.571899, 28.220384], [3.904001, 4.551659, 36.559627], [3.903173, 4.541418, 44.93921], [5.592988, 0.008377, 21.935925], [5.58014, -0.003038, 30.341966], [5.57108, -0.025548, 38.699918], [5.611137, -0.0217, 47.062311], [2.908196, 2.802527, 30.34209], [2.90692, 2.800452, 38.699918], [2.875524, 2.782685, 47.037909], [0.017097, -0.001289, 24.095957], [0.0, -0.015968, 32.429468], [-0.000112, -0.030177, 40.788272], [2.831058, 2.828689, 24.096532], [2.826, 2.810032, 32.429468], [2.827416, 2.796764, 40.786598], [2.820198, 2.828257, -0.03527], [0.002451, -0.008418, 28.253828], [0.0, -0.022355, 36.609768], [0.002442, -0.036558, 44.968475], [2.8293, 2.822116, 28.25393], [2.826, 2.803645, 36.609768], [2.825703, 2.789071, 44.96202], [2.82379, -0.002952, 26.134515], [2.808159, -0.019161, 34.519618], [2.813676, -0.037631, 42.877674], [0.01529, 2.832244, 26.171589], [0.017841, 2.806839, 34.519618], [0.016592, 2.791623, 42.877027], [2.894446, 0.010814, 22.017763], [2.83949, -0.00595, 30.336315], [2.843841, -0.025548, 38.699918], [2.830758, -0.041889, 47.06253], [5.633399, 2.812647, 30.341668], [5.634159, 2.800452, 38.699918], [5.639823, 2.78014, 47.062778]]}}, "run_times": ["r²SCAN relaxation of a strained layer in the DFT code, 4 runs (20 atoms): 16 to 55 s each on 16 vCPUs (AMD EPYC, Intel Xeon).", "r²SCAN bands and permittivity of a strained layer in the DFT code, 2 runs (20 atoms): 78 to 158 s each on 16 vCPUs (AMD EPYC, Intel Xeon).", "r²SCAN, HSE06, dielectric-dependent hybrid and spin–orbit levels of a strained layer in the DFT code, 2 runs (20 atoms): 92 to 153 s each on 16 vCPUs (AMD EPYC).", "r²SCAN relaxation of the superlattice (120 atoms): 300 s on 16 vCPUs (AMD EPYC)."]}